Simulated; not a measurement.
{"material": "amorphous Zr₀.₇Si₀.₃O₂ on 4H-SiC", "family": "amorphous insulators on GaN and silicon carbide", "design": {"channel": "4H-SiC", "host": "Zr", "guest": "Si", "share": 0.3, "nitrogen": 0}, "what": "one cell of amorphous Zr₀.₇Si₀.₃O₂", "formula": "Zr24O68Si10", "method": "Quenched from the melt with the learned potential PET-MAD, which also gave the vibrations, and relaxed with its cell in r²SCAN (our DFT code). The gap with vibrations is from one snapshot, so its difference from the gap at rest is noisy. A gap is at Γ. It passes over one filled level for every 20 anions, and up to as many empty ones that are spread over fewer than ten atoms. The optical permittivity is from r²SCAN in VASP.", "check_against_measurements": {"summary": "Barriers for holes were compared with 18 photoemission values from three groups, mostly of simple oxides on GaN. A change of insulator within one group's values was 0.63 eV off, against 1.03 eV for predicting no change, but among the metal oxides alone it was hardly better than predicting no change. Barriers for electrons failed the same check (1.6 eV off, no better than no change), and oxynitrides, the interface's own dipole and the other properties are unchecked.", "properties": {"barrier for holes": {"bar": "missed, with an error in a change of 0.63 eV, where 0.5 was allowed and predicting no change gives 1.03", "least_change_taken_as_resolved": "0.65 eV"}}, "failed": {"barrier for electrons": "an error in a change of 1.63 eV, against a bar of 0.50 and 1.60 for predicting no change"}}, "known_limit": "Against 12 measured cases on GaN and SiC, ten of this method's conduction edges were within about 0.8 eV, as often high as low. MgO's was about 3 eV too low, and that of an oxide of Al and Ti 1.5 eV too high. So a change in the barrier for electrons between insulators was no better than predicting none.", "caveats": ["By our own rule, a cell is partly crystallised if its cations' strongest Bragg peak is over half a perfect crystal's. Glassy ones have 0.15 to 0.4 of it, and some lie between.", "The hybrid's gaps of these glasses can miss those of real films by about 2 eV either way. Silica's is 9.9 eV against a measured 8.9 (Afanas'ev and Stesmans, 2000), and MgO's barriers on GaN are 2.3 eV for holes and 0.1 for electrons, against a measured 1.2 and 2.8 (Supardan and colleagues, 2019)."], "quench_ps": 13.8, "partly_crystallised": false, "density_g_cm3": 4.218, "optical_permittivity_zz": 3.598, "gap_ev": {"r2scan": 4.228, "hse06": 5.345, "dielectric_dependent_pbe0": 6.385, "dielectric_dependent_pbe0_with_vibrations": 6.369}, "cations": {"Si": {"anions_around": 4.0, "median_bond_angstrom": 1.633}, "Zr": {"anions_around": 6.292, "median_bond_angstrom": 2.112}}, "largest_force_left_ev_angstrom": 0.039, "structure_from_learned_potential": {"lattice_angstrom": [[11.234, 0.0, 0.0], [0.0, 11.234, 0.0], [0.0, 0.0, 11.234]], "sites_fractional": [["O", 0.2694, 0.446, 0.6429], ["O", 0.2749, 0.3009, 0.8338], ["O", 0.913, 0.1806, 0.198], ["O", 0.1644, 0.682, 0.8072], ["Zr", 0.4556, 0.8303, 0.8505], ["O", 0.4506, 0.4542, 0.8029], ["O", 0.6818, 0.9672, 0.0748], ["O", 0.5664, 0.9127, 0.7071], ["O", 0.5829, 0.6986, 0.8287], ["Zr", 0.0085, 0.6165, 0.7687], ["Si", 0.927, 0.4716, 0.2032], ["Si", 0.3513, 0.3727, 0.7298], ["O", 0.3722, 0.8184, 0.6727], ["O", 0.8934, 0.0804, 0.9936], ["Si", 0.0163, 0.7717, 0.4921], ["O", 0.5109, 0.2194, 0.4227], ["O", 0.6192, 0.1497, 0.711], ["Si", 0.5586, 0.2341, 0.2853], ["Zr", 0.9562, 0.9732, 0.8574], ["O", 0.8914, 0.7021, 0.4889], ["O", 0.9746, 0.386, 0.0952], ["O", 0.4165, 0.8164, 0.0313], ["O", 0.1109, 0.1254, 0.9113], ["O", 0.0048, 0.1048, 0.3909], ["Zr", 0.3385, 0.1231, 0.4718], ["O", 0.8186, 0.5355, 0.1281], ["Zr", 0.5008, 0.9686, 0.1019], ["Zr", 0.194, 0.6215, 0.2878], ["O", 0.8124, 0.9858, 0.2735], ["O", 0.7499, 0.1754, 0.5169], ["O", 0.7994, 0.7604, 0.0209], ["O", 0.1606, 0.2037, 0.1383], ["O", 0.0877, 0.7737, 0.3672], ["O", 0.7043, 0.6612, 0.6065], ["Zr", 0.6074, 0.2806, 0.5773], ["Si", 0.2294, 0.0902, 0.1858], ["O", 0.5045, 0.2634, 0.9289], ["Si", 0.7526, 0.746, 0.4986], ["Zr", 0.7539, 0.1358, 0.1238], ["Zr", 0.503, 0.7205, 0.3364], ["Zr", 0.4714, 0.1372, 0.8122], ["O", 0.1445, 0.5154, 0.4231], ["Zr", 0.9941, 0.9401, 0.309], ["O", 0.2752, 0.8705, 0.8699], ["O", 0.7546, 0.2842, 0.0336], ["Zr", 0.9881, 0.7017, 0.0695], ["Zr", 0.2242, 0.867, 0.0408], ["Zr", 0.1943, 0.8296, 0.7104], ["Zr", 0.8249, 0.4419, 0.9689], ["O", 0.6467, 0.4565, 0.9034], ["O", 0.9305, 0.7813, 0.7914], ["O", 0.7037, 0.2453, 0.2863], ["O", 0.3315, 0.7283, 0.3265], ["O", 0.3118, 0.1036, 0.3014], ["O", 0.4609, 0.0016, 0.5275], ["O", 0.4555, 0.4709, 0.0421], ["O", 0.5518, 0.1236, 0.1901], ["O", 0.7057, 0.738, 0.3595], ["O", 0.8062, 0.5787, 0.8091], ["O", 0.7473, 0.8847, 0.5426], ["O", 0.778, 0.9397, 0.8116], ["O", 0.9228, 0.8027, 0.208], ["Zr", 0.9091, 0.298, 0.7041], ["Si", 0.5143, 0.4075, 0.9304], ["O", 0.972, 0.2784, 0.5288], ["Zr", 0.737, 0.0222, 0.6506], ["O", 0.1054, 0.2184, 0.7012], ["O", 0.9873, 0.9158, 0.4981], ["O", 0.7447, 0.3677, 0.6883], ["O", 0.5558, 0.8521, 0.2273], ["O", 0.0806, 0.9673, 0.7237], ["O", 0.9362, 0.3193, 0.8795], ["O", 0.0486, 0.865, 0.9813], ["O", 0.5249, 0.5686, 0.2497], ["O", 0.9826, 0.5733, 0.9444], ["O", 0.5069, 0.994, 0.9158], ["O", 0.9027, 0.401, 0.3245], ["O", 0.2183, 0.0033, 0.5351], ["O", 0.0235, 0.5787, 0.2122], ["O", 0.204, 0.2362, 0.4953], ["Si", 0.4392, 0.4715, 0.1869], ["Zr", 0.7465, 0.8408, 0.1964], ["O", 0.1361, 0.9754, 0.1963], ["O", 0.5206, 0.7721, 0.506], ["O", 0.8971, 0.1046, 0.699], ["O", 0.5675, 0.4509, 0.5778], ["Zr", 0.6439, 0.5333, 0.7158], ["O", 0.3196, 0.0271, 0.0876], ["Zr", 0.0668, 0.0895, 0.565], ["Zr", 0.8713, 0.2317, 0.375], ["Zr", 0.76, 0.7572, 0.8507], ["Si", 0.4823, 0.8771, 0.5928], ["O", 0.3033, 0.0874, 0.7713], ["O", 0.0897, 0.7203, 0.6033], ["O", 0.1689, 0.7193, 0.1184], ["O", 0.4294, 0.2651, 0.6623], ["Si", 0.1957, 0.178, 0.8071], ["O", 0.0076, 0.4578, 0.6738], ["O", 0.3028, 0.4982, 0.2178], ["Zr", 0.1283, 0.3959, 0.5427], ["Zr", 0.0079, 0.2185, 0.0412], ["O", 0.4838, 0.3412, 0.2298]]}, "structure_after_r2scan": {"lattice_angstrom": [[11.313, 0.057, 0.145], [0.057, 11.008, 0.113], [0.145, 0.113, 11.251]], "sites_fractional": [["O", 0.2695, 0.4514, 0.6422], ["O", 0.2701, 0.3056, 0.8355], ["O", 0.9133, 0.1746, 0.2009], ["O", 0.1693, 0.6834, 0.8009], ["Zr", 0.4547, 0.8265, 0.8493], ["O", 0.4447, 0.4639, 0.8092], ["O", 0.6812, 0.9655, 0.0729], ["O", 0.5696, 0.9085, 0.7019], ["O", 0.5859, 0.6963, 0.832], ["Zr", 0.0152, 0.6194, 0.7694], ["Si", 0.9257, 0.4757, 0.2045], ["Si", 0.3502, 0.3821, 0.7343], ["O", 0.3787, 0.811, 0.6736], ["O", 0.8935, 0.079, 0.9966], ["Si", 0.0182, 0.777, 0.4903], ["O", 0.5066, 0.2172, 0.4274], ["O", 0.6133, 0.1468, 0.7074], ["Si", 0.5569, 0.2273, 0.289], ["Zr", 0.9525, 0.9737, 0.8564], ["O", 0.8965, 0.7041, 0.4827], ["O", 0.968, 0.3861, 0.097], ["O", 0.4105, 0.8154, 0.0299], ["O", 0.1133, 0.124, 0.913], ["O", 0.008, 0.1102, 0.3903], ["Zr", 0.3365, 0.1105, 0.4688], ["O", 0.8204, 0.5453, 0.1311], ["Zr", 0.5014, 0.9635, 0.1003], ["Zr", 0.1957, 0.6261, 0.287], ["O", 0.806, 0.983, 0.2724], ["O", 0.7492, 0.1753, 0.5163], ["O", 0.8035, 0.7624, 0.0184], ["O", 0.1612, 0.2139, 0.1359], ["O", 0.0889, 0.7835, 0.3631], ["O", 0.7166, 0.6628, 0.6121], ["Zr", 0.6045, 0.2848, 0.576], ["Si", 0.2282, 0.0953, 0.1816], ["O", 0.4977, 0.2645, 0.9325], ["Si", 0.7572, 0.7453, 0.4961], ["Zr", 0.753, 0.1312, 0.129], ["Zr", 0.506, 0.709, 0.3411], ["Zr", 0.468, 0.1409, 0.8141], ["O", 0.1413, 0.5195, 0.4244], ["Zr", 0.9889, 0.9474, 0.3035], ["O", 0.2759, 0.8743, 0.8635], ["O", 0.7515, 0.2856, 0.0409], ["Zr", 0.9919, 0.7027, 0.0683], ["Zr", 0.2236, 0.8739, 0.0346], ["Zr", 0.2003, 0.8366, 0.7022], ["Zr", 0.8227, 0.4449, 0.973], ["O", 0.6445, 0.4536, 0.9027], ["O", 0.93, 0.7835, 0.7897], ["O", 0.7004, 0.2444, 0.2889], ["O", 0.3359, 0.7249, 0.3321], ["O", 0.3029, 0.0979, 0.301], ["O", 0.4622, 0.9874, 0.5153], ["O", 0.456, 0.4773, 0.0459], ["O", 0.5534, 0.1106, 0.2015], ["O", 0.7086, 0.7315, 0.36], ["O", 0.8081, 0.5756, 0.8151], ["O", 0.7457, 0.8872, 0.5348], ["O", 0.7763, 0.9422, 0.8103], ["O", 0.9245, 0.8047, 0.2051], ["Zr", 0.9082, 0.3013, 0.7061], ["Si", 0.511, 0.4111, 0.9328], ["O", 0.9729, 0.2802, 0.5298], ["Zr", 0.7366, 0.0217, 0.6477], ["O", 0.1038, 0.2231, 0.7025], ["O", 0.9833, 0.9219, 0.4978], ["O", 0.7426, 0.3654, 0.6861], ["O", 0.5566, 0.8362, 0.2191], ["O", 0.0806, 0.9714, 0.7249], ["O", 0.9318, 0.3201, 0.8821], ["O", 0.0496, 0.8642, 0.9758], ["O", 0.5261, 0.5541, 0.2581], ["O", 0.986, 0.5741, 0.9441], ["O", 0.5077, 0.9911, 0.9132], ["O", 0.8959, 0.4055, 0.3272], ["O", 0.2175, 0.9909, 0.541], ["O", 0.0278, 0.577, 0.2108], ["O", 0.2062, 0.2302, 0.4993], ["Si", 0.4377, 0.466, 0.1901], ["Zr", 0.7475, 0.8337, 0.1938], ["O", 0.1305, 0.9826, 0.1862], ["O", 0.5275, 0.7543, 0.5111], ["O", 0.8966, 0.1069, 0.6974], ["O", 0.5695, 0.4588, 0.5794], ["Zr", 0.6471, 0.5338, 0.7178], ["O", 0.322, 0.0326, 0.0847], ["Zr", 0.0656, 0.0909, 0.566], ["Zr", 0.87, 0.2334, 0.3772], ["Zr", 0.7602, 0.7567, 0.8511], ["Si", 0.4894, 0.8665, 0.5908], ["O", 0.3039, 0.0921, 0.7644], ["O", 0.0915, 0.7269, 0.6009], ["O", 0.1715, 0.724, 0.1175], ["O", 0.4343, 0.2763, 0.6708], ["Si", 0.1946, 0.1811, 0.8058], ["O", 0.0088, 0.4602, 0.6738], ["O", 0.3022, 0.4966, 0.2217], ["Zr", 0.131, 0.3957, 0.5454], ["Zr", 0.0074, 0.2177, 0.0427], ["O", 0.4768, 0.3285, 0.2254]]}, "run_times": ["r²SCAN and HSE06 on the channel's crystal in our DFT code (8 atoms): 8 s on 16 vCPUs (Intel Xeon).", "melt, quench and vibrations of the glass with PET-MAD, 6 runs (102 atoms): 1,764 to 1,959 s each on 4 vCPUs (AMD EPYC).", "r²SCAN relaxation of the glass in our DFT code, 6 runs (102 atoms): 129 to 312 s each on 16 vCPUs (AMD EPYC, Intel Xeon).", "levels of the glass in our DFT code, once with HSE06 and twice with dielectric-dependent PBE0, 6 runs (102 atoms): 191 to 314 s each on 16 vCPUs (AMD EPYC, Intel Xeon).", "melt and quench of the insulator on the channel with PET-MAD, 10 runs (279 atoms): 809 to 1,711 s each on 16 vCPUs (AMD EPYC, Intel Xeon).", "r²SCAN relaxation of the stack in our DFT code, 10 runs (375 atoms): 168 to 806 s each on 16 vCPUs (AMD EPYC, Intel Xeon)."]}